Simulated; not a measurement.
{"formula": "SrCu2GeSe4", "space_group": "I222", "property": "spin–orbit splittings at the band edges", "method": {"name": "r²SCAN with spin–orbit coupling", "program": "dft", "known_error": "In our tests on 11 semiconductors with no atom heavier than tellurium, r²SCAN's split-off energies were typically 5% under the measured ones (in Carrier and Wei, arXiv:cond-mat/0403409), while its gaps are usually too narrow, and its spin splittings have had only one test against measurement (Sakano et al., arXiv:1205.3005)."}, "notes": ["The bands, and so the gap, were made self-consistent with spin–orbit coupling, with no atom moved.", "Coordinates of k are in the reciprocal axes of the conventional cell.", "The remaining notes are on the crystal's structure and ground state.", "r²SCAN puts Cu's and Ag's filled d levels too high, so such a compound's gap is typically 0.6 to 1.1 eV too narrow, and can close."], "caution": "Some of these results are doubtful; see the notes after them.", "structure": {"cell": {"a": 6.567, "b": 7.32, "c": 8.049}, "sites": [["Sr", "2a", 0, 0, 0], ["Cu", "4j", 0, 0.5, 0.1637], ["Ge", "2c", 0, 0, 0.5], ["Se", "8k", 0.2125, 0.1836, 0.6707]], "relaxed_in": "r²SCAN", "starting_structure": "a calculated one from the Alexandria database"}, "values": {"r²SCAN_gap_without_the_coupling_eV": 0.1, "r²SCAN_gap_with_the_coupling_eV": 0.1, "valence_top_at": "near k = (0, 0, 0.99)", "conduction_bottom_at": "near k = (0, 0, 0.99)", "valence_spin_splitting_meV": 7, "valence_spin_splitting_coefficient_α_eV_Å": 0.36, "conduction_spin_splitting_meV": 8, "conduction_spin_splitting_coefficient_α_eV_Å": 0.39}, "ground_state": {"method": "r²SCAN", "program": "dft", "energy_above_hull_meV_per_atom": 58, "magnetic_order": "none"}, "notes_on_the_results": {"notes": ["r²SCAN's gap with the coupling, 0.10 eV, is well under HSE06's with spin–orbit coupling, 0.77, which can make the spin splittings many times too large.", "Without the coupling, neither edge is a threefold level that lies clear of the other bands, so no split-off energy is given.", "Spins at the valence edge: the band's two branches lie 7.5 meV apart. The edge lies 0.011 Å⁻¹ from the zone-boundary point k = (0, 0, 1), where time reversal makes them meet, and 2.3 meV higher than the band there. Near that point they part by 2αk, with a linear coefficient α of 0.36 eV Å along [0 0 1] and 0.10 across it. The spins keep mostly to one axis, along [0 0 1]. Their component along it makes up 91% of their squared length, with each direction of k weighted by its splitting squared. Rashba's pattern makes up 0% of the spins' squared length, with the same weights.", "Spins at the conduction edge: the band's two branches lie 8.1 meV apart. The edge lies 0.011 Å⁻¹ from the zone-boundary point k = (0, 0, 1), where time reversal makes them meet, and 2.1 meV lower than the band there. Near that point they part by 2αk, with a linear coefficient α of 0.39 eV Å along [0 0 1], 0.07 along [1 0 0], and next to nothing at right angles to both. The spins keep mostly to one axis, along [0 0 1]. Their component along it makes up 97% of their squared length, with each direction of k weighted by its splitting squared. Rashba's pattern makes up 0% of the spins' squared length, with the same weights.", "The remaining notes are on the crystal's structure and ground state.", "Another structure of this formula, one from the Materials Project in space group Ama2, lies 47 meV per atom below the crystal."]}, "run_times": {"this_property": ["r²SCAN+SOC single point with band energies (8 atoms, 144 k-points, with a search for the band edges over many further k-points): 39 s on 16 vCPUs (AMD EPYC)."]}}